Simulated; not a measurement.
{"material": "amorphous Sb₂₇Ge₁₇Se₅₆", "family": "infrared chalcogenide glasses", "design": {"base": "Se", "second": "Ge", "second_percent": 17, "third": "Sb", "third_percent": 27, "fourth": null, "fourth_percent": 0}, "nominal_atomic_percent": {"Ge": 17.0, "Sb": 27.0, "Se": 56.0}, "method": "One cell of this glass, which learned potentials quenched from the melt and DFT then relaxed. One cell's values scatter about the glass's. The melts were cooled under a load, which was chosen to bring six trial glasses near their measured densities. So fast a quench leaves more disorder than a real glass has, and the composition may really crystallise or unmix. VASP then calculated the cells in r²SCAN+rVV10 at one k-point, without spin. A cell counts as relaxed if no force is over 0.15 eV/Å. A learned potential proposes how the ions follow a strain or a field, and directions in which it slides are pinned. That can leave one cell's modulus a fifth too high. The moduli are Voigt's averages, an upper bound. Neighbours are counted within 0.4 Å of the sum of their covalent radii but not across four-membered rings, and their means are over the atoms. The mean bond length averages each kind of bond's median. The formation energy is from the elements' crystals and molecules, whose runs had their own cutoff and k-meshes, with no correction. The electrons' responses are plain r²SCAN's. The spectrum is of independent electrons on a finer mesh, with the empty bands raised by HSE06's shift. Tauc's line is fitted where α is 100,000 to 400,000 per cm. The index is at 1550 nm, from that spectrum alone. The index leaves out the defects' absorption, below the Tauc gap or under 0.25 eV in r²SCAN. A nearly gapless cell's index can be a fifth from the others'.", "check_against_measurements": {"summary": "Against measurements on chalcogenide films and glasses, this method's mean error, and its root-mean-square error in a change, were: density 3% low and 4% (32 cases, and 1 with no value); Young's modulus 14% low and 20% (32 cases); index 7% high and 11% (18 cases); dielectric constant κ 4% high and 24% (8 cases, and 2 with no value); Tauc gap 22% low and 29% (27 cases). Over amorphous materials of all sorts, they were 1% high and 2% for 50 bond lengths, and 1% high and 13% for 53 coordination numbers. Between like materials the Tauc gap did no better than predicting no change. There were too few cases to judge dielectric constant κ. No formation energy or thermal conductivity was compared.", "properties": {"density": {"bar": "met", "least_change_taken_as_resolved": "10%"}, "Young's modulus": {"bar": "missed, with an error in a change of 20%, against a bar of 13% and 44% for predicting no change", "least_change_taken_as_resolved": "22%"}, "refractive index": {"bar": "missed, with an error in a change of 11%, against a bar of 3.5% and 22% for predicting no change", "least_change_taken_as_resolved": "13%"}, "mean bond length": {"bar": "missed, with an error in a change of 2.7% among films, against a bar of 2% and 22% for predicting no change", "least_change_taken_as_resolved": "4%"}, "mean coordination number": {"bar": "missed, with an error in a change of 13% (15% among films), against a bar of 10% and 69% for predicting no change", "least_change_taken_as_resolved": "17%"}}, "failed": {"Tauc gap, between like materials": "an error in a change of 29%, against a bar of 9% and 24% for predicting no change"}}, "atoms_in_the_cell": {"Ge": 17, "Sb": 26, "Se": 55}, "density_g_per_cm3": 5.011, "youngs_modulus_gpa": 22.948, "mean_coordination": 2.673, "mean_bond_length_angstrom": 2.583, "formation_energy_ev_per_atom": -0.163, "bulk_modulus_gpa": 19.757, "shear_modulus_gpa": 8.783, "failures": [], "structure_from_the_learned_potential": {"cubic_cell_side_angstrom": 14.16, "positions_angstrom": {"Ge": [[3.953, 7.5, 5.741], [1.825, 4.896, 10.224], [0.731, 8.771, 12.984], [5.343, 6.405, 0.308], [2.934, 9.789, 3.977], [11.686, 7.168, 11.843], [8.997, 8.922, 9.518], [7.225, 3.322, 5.223], [3.087, 7.56, 9.247], [11.524, 5.594, 3.074], [6.043, 9.733, 14.101], [10.947, 8.423, 6.738], [13.059, 8.411, 10.002], [10.301, 12.994, 0.218], [3.601, 12.786, 1.632], [2.55, 9.0, 1.681], [2.078, 10.989, 7.727]], "Sb": [[0.186, 13.169, 4.209], [12.567, 13.267, 11.706], [12.339, 11.569, 2.905], [1.837, 3.214, 7.0], [7.684, 0.704, 12.5], [3.978, 1.654, 12.485], [4.346, 2.907, 1.994], [12.405, 5.611, 6.555], [3.847, 13.983, 8.746], [3.859, 5.108, 4.409], [7.036, 12.12, 0.485], [5.47, 10.63, 9.591], [6.637, 2.066, 8.927], [10.58, 13.122, 6.339], [0.023, 0.151, 7.913], [0.635, 2.598, 13.912], [11.778, 8.334, 1.231], [7.82, 10.301, 6.295], [12.929, 2.56, 10.224], [10.285, 3.869, 9.951], [5.892, 4.153, 10.857], [13.94, 2.416, 3.787], [7.839, 0.206, 3.636], [10.252, 1.848, 6.915], [8.084, 6.731, 12.609], [6.794, 4.383, 1.627]], "Se": [[8.535, 7.857, 7.159], [9.251, 11.314, 1.531], [5.152, 9.167, 4.528], [3.026, 6.696, 1.583], [10.516, 5.02, 12.32], [1.537, 12.896, 9.551], [7.569, 4.052, 7.463], [4.257, 3.996, 6.725], [2.501, 9.747, 9.887], [5.762, 12.144, 2.739], [13.133, 7.311, 3.258], [2.807, 2.814, 9.716], [9.956, 6.461, 1.555], [1.084, 4.566, 4.587], [11.225, 6.019, 8.788], [1.251, 1.274, 1.951], [11.838, 13.851, 9.286], [7.888, 13.4, 6.038], [3.284, 6.427, 11.31], [10.285, 5.494, 5.09], [8.104, 11.251, 8.795], [1.776, 8.577, 5.698], [12.305, 3.558, 2.091], [3.21, 3.837, 13.743], [9.905, 8.627, 12.637], [6.726, 8.109, 1.457], [12.615, 2.886, 6.731], [11.183, 13.78, 3.884], [11.283, 9.806, 8.859], [5.074, 12.83, 10.926], [5.037, 7.537, 7.901], [9.334, 1.006, 0.417], [12.598, 13.084, 0.774], [6.728, 5.404, 4.15], [2.69, 12.14, 4.257], [13.211, 6.888, 13.756], [13.553, 12.165, 6.47], [2.364, 0.764, 6.23], [5.099, 0.744, 0.609], [1.391, 6.203, 8.224], [13.161, 10.08, 11.842], [10.175, 10.241, 5.181], [0.453, 9.932, 1.07], [5.701, 1.598, 4.488], [14.038, 4.66, 11.497], [3.694, 10.381, 0.061], [6.273, 8.824, 11.934], [4.547, 11.872, 7.313], [7.556, 6.066, 10.123], [7.327, 3.289, 12.864], [10.095, 12.436, 12.087], [1.649, 0.547, 12.665], [12.216, 1.624, 12.577], [9.319, 2.409, 4.38], [8.698, 0.958, 10.052]]}}, "structure_relaxed_by_dft": {"cubic_cell_side_angstrom": 14.257, "positions_angstrom": {"Ge": [[3.902, 7.448, 5.925], [1.937, 5.037, 10.227], [0.657, 8.858, 13.096], [5.398, 6.355, 0.289], [3.016, 9.834, 4.029], [11.704, 7.186, 11.939], [9.047, 8.808, 9.6], [7.24, 3.334, 5.278], [3.193, 7.856, 9.57], [11.585, 5.661, 3.08], [6.069, 9.715, 14.174], [11.062, 8.465, 6.826], [13.094, 8.52, 10.193], [10.436, 12.989, 0.311], [3.711, 12.868, 1.473], [2.601, 9.128, 1.696], [2.091, 11.041, 7.968]], "Sb": [[0.354, 13.19, 4.216], [12.647, 13.462, 11.732], [12.459, 11.592, 3.04], [1.843, 3.402, 6.937], [7.908, 0.546, 12.575], [4.1, 1.567, 12.523], [4.3, 2.826, 2.147], [12.487, 5.543, 6.649], [3.942, 14.124, 8.883], [3.6, 5.178, 3.939], [7.193, 12.076, 0.402], [5.449, 10.665, 9.765], [6.637, 2.087, 8.979], [10.679, 13.18, 6.423], [0.134, 0.272, 7.885], [0.755, 2.787, 14.014], [11.837, 8.421, 1.204], [7.854, 10.236, 6.34], [13.052, 2.628, 10.271], [10.366, 3.894, 10.039], [5.979, 4.081, 11.045], [13.927, 2.423, 3.696], [7.921, 0.143, 3.742], [10.229, 1.816, 6.943], [8.115, 6.698, 12.753], [6.747, 4.314, 1.704]], "Se": [[8.64, 7.815, 7.208], [9.371, 11.238, 1.533], [5.175, 9.107, 4.571], [2.922, 6.852, 1.189], [10.581, 5.026, 12.419], [1.558, 13.056, 9.577], [7.596, 4.063, 7.529], [4.194, 4.075, 6.289], [2.5, 10.0, 10.283], [5.853, 12.216, 2.627], [13.186, 7.393, 3.23], [2.934, 3.023, 9.513], [9.995, 6.58, 1.6], [0.967, 4.626, 4.367], [11.304, 6.044, 8.863], [1.131, 1.284, 1.877], [11.962, 14.112, 9.36], [8.02, 13.409, 6.153], [3.375, 6.466, 11.492], [10.396, 5.506, 5.144], [8.03, 11.116, 8.904], [1.696, 8.639, 5.576], [12.262, 3.614, 2.046], [3.319, 3.795, 14.07], [9.902, 8.627, 12.764], [6.68, 8.095, 1.488], [12.622, 2.841, 6.776], [11.282, 13.801, 3.966], [11.292, 9.858, 8.985], [4.996, 13.355, 11.112], [5.123, 8.335, 8.258], [9.439, 0.874, 0.546], [12.736, 13.016, 0.869], [6.667, 5.37, 4.157], [2.816, 12.214, 4.325], [13.265, 6.925, 13.838], [13.754, 12.346, 6.519], [2.206, 0.915, 6.16], [5.235, 0.419, 0.289], [1.605, 6.538, 8.35], [13.11, 10.183, 12.032], [10.235, 10.283, 5.28], [0.469, 10.014, 1.094], [5.801, 1.527, 4.623], [14.228, 4.752, 11.489], [3.739, 10.499, 0.008], [6.267, 8.704, 12.044], [4.579, 11.926, 7.535], [7.604, 6.021, 10.249], [7.5, 3.142, 12.946], [10.188, 12.6, 12.208], [1.639, 0.773, 12.607], [12.376, 1.696, 12.65], [9.356, 2.402, 4.43], [8.7, 0.942, 9.993]]}}, "run_times": ["melt and quench on a learned NEP in LAMMPS, and an anneal on PET-MAD-S 1.6, 6 runs (98 to 102 atoms): 915 to 1,157 s each on 4 vCPUs (AMD EPYC).", "r²SCAN+rVV10 relaxation in VASP, 6 runs (98 to 102 atoms): 484 to 2,407 s each on 16 vCPUs (AMD EPYC, Intel Xeon).", "r²SCAN response to a field in VASP, 4 runs (98 to 102 atoms): 2,229 to 3,463 s each on 16 vCPUs (AMD EPYC, Intel Xeon).", "r²SCAN+rVV10 force constants in VASP, 4 runs (98 to 102 atoms): 500 to 1,084 s each on 16 vCPUs (AMD EPYC, Intel Xeon).", "r²SCAN+rVV10 elastic constants in VASP, 6 runs (98 to 102 atoms): 654 to 1,270 s each on 16 vCPUs (AMD EPYC, Intel Xeon).", "HSE06 levels in VASP, 4 runs (98 to 102 atoms): 136 to 267 s each on 16 vCPUs (AMD EPYC, Intel Xeon).", "r²SCAN optical spectrum in VASP, 4 runs (98 to 102 atoms): 679 to 827 s each on 16 vCPUs (AMD EPYC, Intel Xeon)."]}